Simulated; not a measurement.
{"formula": "Cs2TaNiS4", "space_group": "Fddd", "property": "Bader charges", "method": {"name": "r²SCAN+rVV10, with Bader's analysis of the density", "program": "our DFT code", "known_error": "In our tests on over 100 crystals, our DFT code's and VASP's mean charges of an element differed by 0.01 e in the median, and by about 0.3 e at most, in perchlorates, where our DFT code's match a calculation with all the electrons."}, "notes": ["A Bader charge is not an oxidation state: in a salt it's usually smaller, and in an alloy it also counts how the atoms share the space.", "Our own script averages the atoms' charges, and gives any maximum of the density on a bond between two like atoms of a non-metal or metalloid to those atoms.", "The values leave out spin–orbit coupling.", "The remaining notes are on the crystal's structure and ground state.", "r²SCAN's large moments can open a gap in a chalcogenide or pnictide of Fe, Co or Ni that is really a metal, as FeSe is, though a real gap may also be over twice as wide.", "r²SCAN+rVV10 can choose the wrong magnetic order, or give one to a crystal that really has none."], "structure": {"origin_choice": 2, "cell": {"a": 5.574, "b": 14.12, "c": 24.028}, "sites": [["Cs", "16g", 0.125, 0.125, 0.3005], ["Ni", "8a", 0.125, 0.125, 0.125], ["Ta", "8b", 0.125, 0.125, 0.625], ["S", "32h", 0.1235, 0.2806, 0.4259]], "relaxed_in": "r²SCAN+rVV10", "starting_structure": "a calculated one from the Alexandria database"}, "values": {"mean_charges_e": {"Cs": 0.83, "Ni": 0.49, "Ta": 1.96, "S": -1.03}, "mean_basin_volumes_Å3": {"Cs": 37.8, "Ni": 13.4, "Ta": 14.6, "S": 33.2}}, "ground_state": {"method": "r²SCAN+rVV10", "program": "our DFT code", "energy_above_hull_meV_per_atom": 9, "magnetic_order": "antiferromagnetic"}, "run_times": {"this_property": ["Our DFT code, r²SCAN+rVV10 single point with Bader charges (16 atoms, 80 k-points, spin-polarised): 93 s on 16 vCPUs (Intel Xeon)."]}}